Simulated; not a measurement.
{"formula": "Ti8CN4", "space_group": "R-3m", "property": "surface energy and work function", "of": {"face": "(1 0 -1 1)", "termination": "half a plane of N, with 4 Ti at 1.24 Å beneath it as cut"}, "method": {"name": "r²SCAN on a slab", "program": "dft", "known_error": "In our r²SCAN tests, work functions were 0.2 eV too low on average and up to 0.7 (37 faces of 16 crystals), and five elements' mean surface energies within 21% of measurement; compounds' are untested."}, "notes": ["The surface stress is rough: in our test on one face of a metal, it went from 0.8 to 1.9 N/m with the mesh and the thickness.", "The cut leaves half of one plane on each side, and a face that ends in a whole plane can have very different values.", "The cut breaks 38.7 Ti–Ti (2.92 to 3.11 Å) and 19.3 Ti–N (2.07 to 2.11 Å) bonds per nm², for the two new faces together.", "The slab is bare and stoichiometric. A learned potential (PET-OMat) chose its cut and starting positions, from which r²SCAN relaxed it. A reconstruction may have been missed, and no other thickness was tried."], "values": {"surface_energy_J_per_m2": 2.85, "work_function_eV": 4.77, "tensile_surface_stress_averaged_over_directions_N_per_m": 0.6, "outer_atoms_move_out_from_slab_middle_A": {"N": -0.2}}, "structure": {"cell": {"a": 5.98, "c": 14.677}, "sites": [["Ti", "6c", 0, 0, 0.2457], ["Ti", "18h", 0.1637, 0.8363, 0.0871], ["C", "3a", 0, 0, 0], ["N", "3b", 0, 0, 0.5], ["N", "9d", 0.5, 0, 0.5]], "relaxed_in": "r²SCAN", "starting_structure": "a calculated one from the Alexandria database", "slab": {"atoms": 78, "thickness_A": 14.7, "surface_cell": {"a": 5.98, "b": 10.38, "gamma": 90.0}}}, "ground_state": {"method": "r²SCAN", "program": "dft", "energy_above_hull_meV_per_atom": 31, "magnetic_order": "none"}, "notes_on_the_results": {"notes": ["Another cut of this face gives 2.99 J/m², as the mean of its two sides."]}, "run_times": {"this_property": ["The learned potential PET-OMat, first guess at the structure, which DFT may not use (13 atoms): 11 s on 4 vCPUs (AMD EPYC).", "The learned potential PET-OMat, screening and relaxations of candidate slabs, 3 runs (at most 112 atoms): from 46 s (1 face) to 3.8 min (13 faces) on 16 vCPUs (AMD EPYC), summing to 5.8 min.", "r²SCAN relaxation in a fixed cell, 5 runs (cell with vacuum): from 42 s (39 atoms, 49 k-points, 5 steps) to 2.0 min (78 atoms, 28 k-points, 6 steps) on 16 vCPUs (AMD EPYC), summing to 6.1 min.", "r²SCAN single point, 10 runs: from 23 s (13 atoms, 1,400 k-points) to 2.2 min (78 atoms, 60 k-points, cell with vacuum) on 16 vCPUs (AMD EPYC), summing to 11 min.", "Together these used 6.2 vCPU-hours.", "These runs were for 5 cuts of its faces together."]}}